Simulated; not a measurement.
{"formula": "Ba2Zn2SbAsF2", "space_group": "P4mm", "property": "band gap under pressure", "method": {"name": "r²SCAN, from cells of slightly less and more volume with the shape and atoms relaxed, at 0 K", "program": "dft", "known_error": "In our tests of r²SCAN on nine mostly stiff crystals without moments, the gap's dE/d ln V was on average 1.0 eV from the measured one and its dE/dP 7 meV per GPa, though a soft crystal's error per GPa can be many times that."}, "notes": ["The remaining notes are on the crystal's structure and ground state.", "With spin–orbit coupling a gap in r²SCAN is usually too narrow, so it needn't be nearer the real one than the gap without."], "caution": "Some of these results are doubtful; see the notes after them.", "values": {"gap_slope_with_pressure_meV_per_GPa": -4.2, "gap_slope_with_log_volume_eV": 0.21, "least_direct_gap_slope_with_log_volume_eV": 0.21, "hydrostatic_bulk_modulus_GPa": 50.1}, "structure": {"cell": {"a": 4.335, "c": 9.716}, "sites": [["Ba", "1a", 0, 0, 0], ["Ba", "1b", 0.5, 0.5, 0.3121], ["Zn", "2c", 0.5, 0, 0.6757], ["Sb", "1a", 0, 0, 0.507], ["As", "1b", 0.5, 0.5, 0.8268], ["F", "2c", 0.5, 0, 0.1579]], "relaxed_in": "r²SCAN", "starting_structure": "a calculated one from the Open Quantum Materials Database"}, "ground_state": {"method": "r²SCAN", "program": "dft", "energy_above_hull_meV_per_atom": 10, "band_gap_eV": 0.13, "band_gap_with_spin_orbit_eV": 0.0, "magnetic_order": "none"}, "notes_on_the_results": {"notes": ["With 1% less and more volume (steps of 0.01 in ln V), and the shape and atoms relaxed, the pressure changes by +0.51 and −0.49 GPa, which is a bulk modulus of 50.1 GPa. Each 1% of volume changes a by 0.25% and c by 0.49%.", "The r²SCAN gap changes by −3 meV when squeezed and by +2 meV when stretched, so dE/d ln V is 0.21 eV and dE/dP is −4.2 meV per GPa.", "The gap stays direct, so the least direct gap has nearly the same slope.", "A slope of under 1 eV in the volume is within the method's error, so even its sign is unsure.", "Spin–orbit coupling closes the gap in r²SCAN, so these values, which leave it out, may be far off.", "The remaining notes are on the crystal's structure and ground state.", "In r²SCAN, a gap as narrow as this crystal's is often half the real one, or less."]}, "run_times": {"this_property": ["r²SCAN relaxation in a fixed cell, 7 runs (8 atoms, 196 k-points): from 15 s (1 step) to 37 s (4 steps) on 4 vCPUs (AMD EPYC), summing to 2.9 min.", "r²SCAN single point with band energies, 3 runs (8 atoms, 128 k-points): from 15 s (bands at 72 k-points) to 21 s (bands at 85 k-points) on 4 vCPUs (AMD EPYC), summing to 56 s.", "Together these used 15 vCPU-minutes."]}}